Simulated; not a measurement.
{"formula": "CrCoRu2", "space_group": "P4/mmm", "property": "orbital make-up of the electronic states", "method": {"name": "r²SCAN, with Löwdin's projections of the states", "program": "our DFT code", "known_error": "In our tests on 61 crystals, our DFT code and VASP agreed within 0.05 eV on a centre and 1 point on a share nine times in ten, but another choice of orbitals often changes a share by 10 to 60% of itself, and typically moves a centre by 0.1 eV, or by 0.3 for an early metal's d and 0.7 for a metal's p."}, "notes": ["Our DFT code projects the states on free atoms' orbitals, made orthogonal by Löwdin's method, and our own script averages over energy, so counts and shares are approximate.", "A shell's centre is the mean energy of the middle 80% of its filled states, over all its element's atoms, and its marks are the means around their 10% and 90% points. Its count includes its share of the bonds, so a formally empty shell has one too.", "Energies are from the Fermi level, and states are counted down to −12 eV, or −17 for Cr 3d. A shell may have gaps between its marks, so its centre is a mean and needn't be a level. Weight in a distant band can pull a mark far out, and the centre too.", "Densities of states are of both spins, and are converged to about 5%, except beside narrow peaks and in dips. Those at the Fermi level are averaged over about 0.1 eV, so beside a steep edge they take in its tail.", "The rest of the states lies in shells that aren't named, such as most elements' outer s, or in no orbital, as between the atoms. Most metals' empty p shells aren't projected on, so their neighbours' counts and shares take in part of that weight.", "The remaining notes are on the crystal's structure and ground state.", "r²SCAN puts the magnetic metals Cr, Fe and Co too low in energy beside many of their compounds, so one that has been made can seem unstable, most of all where that element is among its competing phases.", "r²SCAN can give a metal moments that are too large, or that the real one lacks, and can choose the wrong order."], "caution": "The crystal's structure or ground state is in some doubt; see the notes after the results.", "values": {"filled_shells": {"Cr 3d": {"electrons_per_atom": 5.0, "centre_eV": -2.35, "lower_mark_eV": -4.8, "upper_mark_eV": -0.5}, "Co 3d": {"electrons_per_atom": 7.7, "centre_eV": -2.61, "lower_mark_eV": -4.6, "upper_mark_eV": -0.8}, "Ru 4d": {"electrons_per_atom": 7.3, "centre_eV": -3.09, "lower_mark_eV": -5.2, "upper_mark_eV": -0.8}}, "states_at_the_fermi_level_per_eV_per_atom": 0.9, "mean_states_per_eV_per_atom_in_ranges_from_the_fermi_level": {"−1.5 to 0 eV": 1.16, "−0.3 to 0 eV": 0.94, "0 to 0.3 eV": 0.99, "0 to 1.5 eV": 0.98}, "shares_at_the_fermi_level_percent": {"Ru 4d": 49, "Cr 3d": 21, "Co 3d": 18, "the rest": 11}, "states_at_the_fermi_level_per_eV_per_atom_of_its_element": {"Cr 3d": 0.77, "Co 3d": 0.66, "Ru 4d": 0.89}}, "structure": {"cell": {"a": 3.775, "c": 3.59}, "sites": [["Cr", "1a", 0, 0, 0], ["Co", "1c", 0.5, 0.5, 0], ["Ru", "2e", 0, 0.5, 0.5]], "relaxed_in": "r²SCAN", "starting_structure": "a calculated one from the Alexandria database"}, "ground_state": {"method": "r²SCAN", "program": "our DFT code", "energy_above_hull_meV_per_atom": 128, "magnetic_order": "ferrimagnetic"}, "notes_on_the_results": {"notes": ["Within 1.5 eV of the Fermi level the density of states, per eV and atom and averaged over about 0.1 eV, is highest (1.40) at −1.10 eV. Within 1.5 eV of the Fermi level it is lowest (0.79) at +0.65 eV.", "The remaining notes are on the crystal's structure and ground state.", "The ground state leaves out spin–orbit coupling, which is strong on Ru, and can change or remove the moments, and with them the order and any gap."]}, "run_times": {"this_property": ["Our DFT code, r²SCAN single point with density of states (4 atoms, 10×10×10 k-mesh, 5,202-point k-mesh for the density of states, spin-polarised): 2.1 min on 4 vCPUs (Intel Xeon)."]}}